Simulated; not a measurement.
{"formula": "Mg3VN3", "space_group": "Cmcm", "property": "band gap under pressure", "method": {"name": "r²SCAN, from cells of slightly less and more volume with the shape and atoms relaxed, at 0 K", "program": "dft", "known_error": "In our tests of r²SCAN on nine mostly stiff crystals without moments, the gap's dE/d ln V was on average 1.0 eV from the measured one and its dE/dP 7 meV per GPa, though a soft crystal's error per GPa can be many times that."}, "caution": "Some of these results are doubtful; see the notes after them.", "structure": {"cell": {"a": 7.757, "b": 9.707, "c": 4.42}, "sites": [["Mg", "4c", 0, 0.1061, 0.25], ["Mg", "8g", 0.221, 0.3917, 0.25], ["V", "4c", 0, 0.6941, 0.25], ["N", "4c", 0, 0.8801, 0.25], ["N", "8g", 0.2072, 0.6144, 0.25]], "relaxed_in": "r²SCAN", "starting_structure": "a guess, made by putting other elements into another crystal's structure, and relaxing or resizing it with learned potentials"}, "values": {"gap_slope_with_pressure_meV_per_GPa": -13.2, "gap_slope_with_log_volume_eV": 1.6, "least_direct_gap_slope_with_log_volume_eV": 1.62, "hydrostatic_bulk_modulus_GPa": 121}, "ground_state": {"method": "r²SCAN", "program": "dft", "energy_above_hull_meV_per_atom": 43, "band_gap_eV": 0.76, "magnetic_order": "none"}, "notes_on_the_results": {"notes": ["With 2% less and more volume (steps of 0.02 in ln V), and the shape and atoms relaxed, the pressure changes by +2.52 and −2.33 GPa, which is a bulk modulus of 121 GPa. Each 1% of volume changes a by 0.14%, b by 0.54% and c by 0.32%.", "The r²SCAN gap changes by −33 meV when squeezed and by +31 meV when stretched, so dE/d ln V is 1.60 eV and dE/dP is −13.2 meV per GPa.", "The gap stays direct, so the least direct gap has nearly the same slope.", "Its elastic constants didn't settle whether the structure is mechanically stable, and these results are for it with its symmetry kept.", "The remaining notes are on the crystal's structure and ground state.", "At its size, the gap in r²SCAN is typically 20 to 40% too narrow, by our tests, and can be under half the real one."]}, "run_times": {"this_property": ["r²SCAN relaxation in a fixed cell, 6 runs (14 atoms, 224 k-points): from 7 s (3 steps) to 15 s (5 steps) on 16 vCPUs, summing to 66 s.", "r²SCAN single point with band energies, 3 runs (14 atoms, 128 k-points, bands at 51 k-points): 8 to 10 s each on 4 vCPUs (AMD EPYC), summing to 27 s.", "Together these used 19 vCPU-minutes."]}}